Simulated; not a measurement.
{"formula": "CeGdAl2O6", "space_group": "Imm2", "property": "effective masses", "method": {"name": "r²SCAN+U without spin–orbit coupling or phonons, as the bare bands' conductivity masses, averaged over each edge's carriers at 300 K", "program": "The DFT code and BoltzTraP2 26.3.1"}, "notes": ["A carrier's mass is the harmonic mean over directions.", "The distance to the next band is the least at one k-point, among the states within 0.1 eV of the edge.", "The masses are averaged over magnetic domains.", "A density-of-states mass is that of one band with both spins which would hold as many carriers.", "Spin–orbit coupling on its heavy atoms can change the masses markedly.", "The moments are held in their order, which a real crystal may have lost at 300 K. Another order, even of nearly the same energy, can halve or double a heavy mass.", "Values are capped at 50 mₑ. A heavier mass is only rough, and the interpolation's noise can make it far too light.", "These masses can depend strongly on the U, and with the same U two codes differed by a quarter in one of our tests. Real carriers in such a crystal may hop as small polarons, which are left out.", "Coordinates of k are in the reciprocal axes of the conventional cell.", "The remaining notes are on the crystal's structure and ground state.", "In our tests on UO₂, CeO₂ and CeF₃, the gap in r²SCAN+U was about 1 to 3 eV too narrow (against the measured gaps in Chen and Kaltsoyannis, J. Phys. Chem. C 126, 11426, 2022; Lukens et al., Chemical Science, 2023; and Itoh et al., Journal of Luminescence, 2009).", "r²SCAN+U can choose the wrong magnetic order, or give one to a crystal that really has none."], "caution": "Some of these results are doubtful; see the notes after them.", "values": {"electron_mass_mₑ": "over 50", "electron_masses_by_direction_mₑ": {"along b": "over 50", "along a": "over 50", "along c": "over 50"}, "electron_density_of_states_mass_mₑ": 35, "effective_density_of_conduction_states_at_300_K_per_cm3": 5.1e+21, "conduction_bottom_at": "zone-boundary point k = (0, 0.5, 0.5)", "distance_to_the_next_conduction_band_of_its_spin_eV": 0.0, "distance_to_the_conduction_bottom_of_the_other_spin_eV": 0.16, "hole_mass_mₑ": "over 50", "hole_masses_by_direction_mₑ": {"along b": "over 50", "along a": "over 50", "along c": "over 50"}, "hole_density_of_states_mass_mₑ": 24, "effective_density_of_valence_states_at_300_K_per_cm3": 2.9e+21, "valence_top_at": "Γ", "distance_to_the_next_valence_band_of_its_spin_eV": 2.55, "distance_to_the_valence_top_of_the_other_spin_eV": 2.57}, "structure": {"cell": {"a": 5.298, "b": 7.481, "c": 5.322}, "sites": [["Ce", "2a", 0, 0, 0], ["Gd", "2b", 0, 0.5, 0.0111], ["Al", "4d", 0, 0.2499, 0.5016], ["O", "2a", 0, 0, 0.4431], ["O", "2b", 0, 0.5, 0.5738], ["O", "8e", 0.2448, 0.2849, 0.2455]], "relaxed_in": "r²SCAN+U (U = 1 eV on Ce)", "starting_structure": "a guess, made by putting other elements into another crystal's structure, and relaxing or resizing it with learned potentials"}, "ground_state": {"method": "r²SCAN+U", "program": "dft", "energy_above_hull_meV_per_atom": 11, "magnetic_order": "ferrimagnetic", "kind_of_order_is_decided_in_this_method": false}, "notes_on_the_results": {"notes": ["Electrons, whose edge lies at the zone-boundary point k = (0, 0.5, 0.5): 64 mₑ along b, 230 along a and 390 along c, with a harmonic mean of 130. Their density-of-states mass, that of one band with both spins which would hold as many carriers as all their valleys do, is 34.5 mₑ. At the edge's own wavevector, the next band of its spin lies 0.07 eV higher. Among the states within 0.1 eV of the edge, that vertical distance falls to zero. The other spin's edge lies about 0.16 eV higher.", "Holes, whose edge lies at Γ: 98 mₑ along b, 120 along a and 130 along c, with a harmonic mean of 110. Their density-of-states mass, that of one band with both spins which would hold as many carriers as all their valleys do, is 23.7 mₑ. At the edge's own wavevector, the next band of its spin lies 2.64 eV lower. Among the states within 0.1 eV of the edge, that vertical distance falls to about 2.55 eV. The other spin's edge lies about 2.57 eV lower.", "HSE06 puts the conduction bottom at Γ, so the electrons' masses may differ from these.", "The gap of these bands, 1.73 eV, is well under HSE06's, 3.33, so their edges may be other states than the real ones, or have other shapes.", "The conduction band may be cerium's 4f, which r²SCAN misplaces.", "The remaining notes are on the crystal's structure and ground state.", "The magnetic order is undecided, since the lowest states are too close to rank with confidence."], "on_the_method": {"known_error": "We have no test on magnets or on bands as narrow as its electrons' and holes', whose masses depend strongly on the functional and the U, and whose real carriers often hop as small polarons."}}, "run_times": {"this_property": ["r²SCAN+U single point with band energies, 5 runs (10 atoms, 384 k-points, spin-polarised): from 31 s to 86 s (both of those: bands at 320 k-points) on 16 vCPUs, summing to 4.2 min.", "BoltzTraP2, band interpolation and Boltzmann transport (10 atoms, 12 bands, 244 irreducible k-points): 10 s on 4 vCPUs (AMD EPYC).", "Together these used 67 vCPU-minutes."]}}